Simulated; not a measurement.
{"step": "Mo(PhEt)* → Mo* + PhEt*", "abbreviations": {"PhEt": "ethylbenzene, C8H10"}, "face": "Mo(110)", "about": "Part of a network of reactions for the thermal atomic layer deposition of Mo on itself. The slab was cut from the crystal at rev-vdW-DF2's lattice (a = 3.149 Å), and is 6.7 Å thick, with its lowest 50% of atoms held. In rev-vdW-DF2's tests of this slab with Cl, CO and an adatom, a finer k-mesh than the energies' moved an energy of adsorption by up to 0.03 eV (1.5%), a wider cell (where the site was the same) by 0.02 eV (0.8%), and more held layers by 0.02 eV (0.9%), where the percentages are of those energies' mean size. ", "method": "Plane-wave PAW DFT in our DFT code. rev-vdW-DF2 made the structures and vibrations, from starts that learned potentials proposed, and r²SCAN+rVV10, optB88-vdW and RPBE are single points on those structures. optB88-vdW is close kin to rev-vdW-DF2, so their agreement shows little, and RPBE has no dispersion, so it binds large fragments too weakly. A star marks what is adsorbed. Each fragment is alone in its cell on a clean face, where a film that grows is crowded and rough. Energies are electronic, with no zero-point energy unless they say so. The slab is Mo64, with its lowest 32 atoms held, in a cell of 1.12 nm² by 25 Å, with a dipole correction. Its k-mesh is 2×2 shifted for structures and 3×3 for energies, which are extrapolated from a Gaussian smearing of 0.2 eV. Each energy had a search for lower electronic states. rev-vdW-DF2's also tested for a magnet, and the other methods have spin only where it found one. Wavenumbers are with the slab held still, so by the reduced mass the stretch of a bond to one of its atoms is too low, by up to about half where that atom is much the lighter. Reactants and products are each at their lowest found, and apart, from runs that aren't among those timed here. Atoms count as bonded within 1.22 times the sum of their covalent radii plus 0.1 Å, and hollows of different stacking aren't told apart.", "search": "The learned potential PET-MAD began 32 scans, and refined the lowest, which it also tried at 24 other places. Another learned potential climbed from 32 copies of the lowest tops. DFT tried 3 of the lowest paths, and a lower one may exist. Moves between sites and conformers are taken to be faster than the step. One calculator jumped between all these structures, which is the likely cause of any warning on its trajectory's energy.", "known_errors": ["Against 15 barriers of small molecules on Ru, Rh, Ir and NiAl, derived from measurements (three are those of functionals that match molecular beams, one of them RPBE), the mean absolute error was 0.41 eV (46% of the mean size) in rev-vdW-DF2, 0.50 (55%) in r²SCAN+rVV10, 0.35 (39%) in optB88-vdW and 0.16 (18%) in RPBE. On average rev-vdW-DF2 put the 7 from the gas 0.56 eV (77%) too low, the 5 splittings on the surface 0.29 eV (31%) too low and the 3 recombinations 0.28 eV (22%) too high. In rev-vdW-DF2, 29 differences between them of over 0.2 eV (0.87 on average) were 58% off, and 86% had the right sign. So rev-vdW-DF2 missed our pass mark (0.2 eV and 25%, with differences under 50% off and 85% right in sign). RPBE met it. Trends between faces are barely tested. No measured case had a halogen, a precursor or a large ligand, or was on Mo or a silicide.", "In all 26 whole reactions that were checked against tabulated enthalpies (of metal halides, carbonyls and RuO₄), all four methods put the way from the gaseous precursor to the film too far uphill, by a mean 1.6 to 1.9 eV a molecule (47% to 57% of the mean size). Their spread doesn't show this error, and how it's shared among the steps is unknown.", "A random 162 steps were searched again on PET-MAD alone, about three times as hard and from another seed. In rev-vdW-DF2 its top was over 0.1 eV lower (about 14% of a typical barrier) in 24, and that much higher in 11. Only 10 of the lower ones were converged saddles that lead to the products, and those were at most 0.5 eV lower.", "As a test of the program alone, VASP made r²SCAN+rVV10 single points on the same structures for 1099 steps of smaller fragments without spin. Its barriers differed from our DFT code's by a mean 0.004 eV (0.6% of their mean size), and by at most 0.03."], "outcome": "The top is a saddle that was converged on DFT's forces, with a negative curvature along its mode. DFT relaxations from its two sides gave the structures before and after it. Those could stop at 0.05 eV/Å, so either may be a shelf and no true minimum.", "top_above_the_reactants_eV": {"rev-vdW-DF2": 0.45, "r²SCAN+rVV10": 0.51, "optB88-vdW": 0.38, "RPBE": 0.46, "range": "0.13 eV, 29% of their mean size (0.13 eV without RPBE)"}, "reaction_energy_eV": {"rev-vdW-DF2": 0.02, "r²SCAN+rVV10": 0.02, "optB88-vdW": -0.04, "RPBE": -0.11, "range": "0.13 eV, of values near zero (0.06 eV without RPBE)", "signs": "too near zero to tell"}, "rates": {"about": "By transition-state theory, at kT/h over the highest in free energy of the top and the two sides, with no tunnelling, diffusion or count of equivalent paths. Where two fragments meet, a constant is per site, and is to be multiplied by both coverages. The adsorbate's atoms vibrate harmonically on a rigid slab, with imaginary modes and those under 50 cm⁻¹ raised to that, which understates the entropy of what is loosely bound.", "°C": [200, 300, 400], "forward": {"rev-vdW-DF2_zero_point_change_to_the_top_eV": -0.01, "rev-vdW-DF2_prefactor_over_the_top_at_300_°C_per_s": "6.4e+12", "log10_rate_constant_per_s": {"rev-vdW-DF2": [8.1, 8.9, 9.5], "r²SCAN+rVV10": [7.4, 8.4, 9.1], "optB88-vdW": [8.8, 9.6, 10.1], "RPBE": [8.0, 8.8, 9.5], "range": [1.4, 1.2, 1.0], "range_without_RPBE": [1.4, 1.2, 1.0]}}, "backward": {"rev-vdW-DF2_zero_point_change_to_the_top_eV": -0.03, "rev-vdW-DF2_prefactor_over_the_top_at_300_°C_per_s": "1.5e+12", "log10_rate_constant_per_s": {"rev-vdW-DF2": [7.8, 8.6, 9.1], "r²SCAN+rVV10": [7.2, 8.1, 8.7], "optB88-vdW": [7.9, 8.7, 9.2], "RPBE": [6.4, 7.4, 8.1], "range": [1.5, 1.3, 1.1], "range_without_RPBE": [0.7, 0.6, 0.5]}}}, "in_rev-vdW-DF2": {"apart": {"Mo(PhEt)*": "Mo to 4 Mo; C to 1 Mo (×3); C to 3 Mo; C to 2 Mo (×2)", "Mo*": "Mo to 4 Mo", "PhEt*": "C to 1 Mo (×3); C to 3 Mo; C to 2 Mo (×2)"}, "along_the_path": {"before": {"eV_against_the_top_on_the_structures_mesh": -0.46, "parting_Mo1–C16_Å": 2.46, "bonded": "Mo to 4 Mo; C to 1 Mo (×3); C to 3 Mo; C to 2 Mo (×2)"}, "top": {"eV_against_the_top_on_the_structures_mesh": 0.0, "parting_Mo1–C16_Å": 3.21, "bonded": "Mo to 4 Mo; H to 1 Mo; C to 1 Mo (×4); C to 2 Mo (×2)"}, "after": {"eV_against_the_top_on_the_structures_mesh": -0.36, "parting_Mo1–C16_Å": 3.93, "bonded": "Mo to 4 Mo; H to 1 Mo; C to 1 Mo (×4); C to 2 Mo; C to 3 Mo"}}, "at_the_top": {"bonds_to_the_slab_Å": {"Mo1–Mo(s)": [2.37, 2.39, 2.79, 2.83], "H7–Mo(s)": [2.15], "C9–Mo(s)": [2.5], "C10–Mo(s)": [2.23], "C12–Mo(s)": [2.35, 2.55], "C14–Mo(s)": [2.38, 2.59], "C16–Mo(s)": [2.31], "C18–Mo(s)": [2.36]}, "own_bonds_Å": {"C2–C6": 1.53, "C6–C9": 1.51, "C9–C10": 1.46, "C10–C12": 1.46, "C12–C14": 1.48, "C14–C16": 1.45, "C9–C18": 1.43, "C16–C18": 1.46}, "bader_charge_e": -1.13, "bader_charges_e": {"Mo1": -0.12, "C2": 0.03, "C6": 0.02, "C9": -0.12, "C10": -0.21, "C12": -0.23, "C14": -0.21, "C16": -0.17, "C18": -0.17}, "work_function_eV": {"clean": 4.84, "with_it": 3.75}, "d_band_centre_of_the_bonded_atoms_when_clean_eV": -0.21, "largest_move_of_a_slab_atom_Å": 0.25, "wavenumbers_cm-1": "50i 50 81 94 121 135 142 185 218 235 262 298 338 373 408 439 497 528 538 670 680 740 771 777 791 839 870 935 939 961 1018 1032 1072 1100 1140 1223 1259 1272 1301 1322 1337 1349 1359 1395 1404 1437 1445 2512 2878 2940 2955 3010 3013 3017 3029 3031 3043", "structure_Å": "Mo1 0.00 0.00 1.83; C2 -7.03 1.75 4.21; H3 -7.96 1.25 4.51; H4 -6.25 1.49 4.94; H5 -7.20 2.83 4.25; C6 -6.62 1.29 2.81; H7 -7.48 1.63 2.15; H8 -6.60 0.19 2.76; C9 -5.30 1.84 2.34; C10 -5.11 3.28 2.31; H11 -5.83 3.90 2.86; C12 -3.76 3.82 2.12; H13 -3.59 4.81 2.56; C14 -2.59 2.92 2.18; H15 -1.70 3.34 2.65; C16 -2.80 1.49 2.34; H17 -2.11 0.96 3.03; C18 -4.16 0.97 2.34; H19 -4.31 -0.05 2.70; Mo(s) -0.93 -1.27 0.03; Mo(s) -1.84 1.37 0.24; Mo(s) 1.83 -1.28 0.09; Mo(s) 0.89 1.30 0.05; Mo(s) -7.27 1.29 0.04; Mo(s) -4.58 1.21 0.04; Mo(s) -5.41 3.88 0.18; Mo(s) -2.75 3.85 0.00"}}, "notes_on_the_results": {"doubts": ["Mo(PhEt)* has a ring that lies on the slab, and holds its Mo by only one carbon, so it's well on the way to splitting."]}, "run_times": ["a search for a fragment's poses with the learned potential PET-MAD (83 atoms): 243 s on 16 vCPUs (AMD EPYC).", "a search for a step's saddles with the learned potential PET-MAD (83 atoms): 243 s on 16 vCPUs (AMD EPYC).", "rev-vdW-DF2 search for a saddle and its ends in our DFT code, with the learned potential PET-MAD choosing the steps, 2 runs (83 atoms): 470 to 506 s each on 16 vCPUs (AMD EPYC).", "rev-vdW-DF2 relaxation of a slab in our DFT code (64 atoms): 29 s on 16 vCPUs (AMD EPYC).", "rev-vdW-DF2 single point on a slab in our DFT code, with a search for lower electronic states, 3 runs (64 to 83 atoms): 20 to 281 s each on 16 vCPUs (AMD EPYC).", "r²SCAN+rVV10 single point on a slab in our DFT code, with a search for lower electronic states, 2 runs (64 to 83 atoms): 147 to 166 s each on 16 vCPUs (AMD EPYC).", "optB88-vdW single point on a slab in our DFT code, with a search for lower electronic states, 2 runs (64 to 83 atoms): 41 to 49 s each on 16 vCPUs (AMD EPYC).", "RPBE single point on a slab in our DFT code, with a search for lower electronic states, 2 runs (64 to 83 atoms): 41 to 45 s each on 16 vCPUs (AMD EPYC).", "searches for saddles and their ends with a learned potential, and not DFT (83 atoms): 16 s on one shared H100.", "rev-vdW-DF2 force constants of an adsorbate by finite differences in our DFT code, 4 runs (83 atoms): 321 to 535 s each on 16 vCPUs (AMD EPYC)."]}